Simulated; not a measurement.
{"formula": "CuCl", "space_group": "F-43m", "property": "the elastic constants, and the bulk, shear and Young's moduli", "method": {"name": "small strains, starting from the crystal as relaxed in PBE", "program": "our DFT code", "run_in": "PBE", "as_run": ["Our DFT code strained the relaxed crystal, in PBE."], "in_general": "The cell is strained slightly along each independent direction, its atoms are relaxed, and the elastic constants are read from the stresses, in the ground state's own method and magnetic order. The moduli are Hill's means for a dense polycrystal at 0 K. They say how a perfect crystal gives at first, and nothing of when it yields or breaks. Our DFT code, VASP or ABINIT gives the forces and stresses, and our own scripts fit the constants to them. Outside our DFT code they also relax the atoms, and they correct VASP's stress for its cutoff."}, "notes": ["Our DFT code strained the relaxed crystal, in PBE."], "values": {"bulk_modulus_in_GPa": 49, "shear_modulus_in_GPa": 11, "Young's_modulus_in_GPa": 31}, "structure": {"cell": {"a": 5.423}, "sites": [["Cu", "4a", 0, 0, 0], ["Cl", "4c", 0.25, 0.25, 0.25]], "relaxed_in": "PBE", "starting_structure": "a measured one from the Crystallography Open Database"}, "notes_on_the_results": {"notes": ["Elastic constants in GPa (atoms relaxed under strains of about 1%): C₁₁ = 57.1, C₁₂ = 44.6, C₄₄ = 16.3.", "A polycrystal, by Hill's mean: bulk modulus 48.8 GPa, shear modulus 11.1 GPa, Young's modulus 31.0 GPa, Poisson's ratio 0.39."]}, "run_times": {"this_calculation": ["Our DFT code, PBE relaxation in a fixed cell for the elastic constants, 2 runs (2 atoms, 11×11×11 k-mesh, 3 steps): 14 to 33 s each on 4 vCPUs (Intel Xeon)."]}}